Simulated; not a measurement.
{"formula": "Ni6Ir2Si", "space_group": "C2/m", "property": "Bader charges", "method": {"name": "r²SCAN, with Bader's analysis of the density", "program": "our DFT code", "known_error": "In our tests on over 100 crystals, our DFT code's and VASP's mean charges of an element differed by 0.01 e in the median, and by about 0.3 e at most, in perchlorates, where our DFT code's match a calculation with all the electrons."}, "notes": ["A Bader charge is not an oxidation state: in a salt it's usually smaller, and in an alloy it also counts how the atoms share the space.", "Our own script averages the atoms' charges, and gives any maximum of the density on a bond between two like atoms of a non-metal or metalloid to those atoms.", "Electrons between the atoms, as in an electride, count as an atom's unless the density has a maximum there.", "The values leave out spin–orbit coupling.", "The remaining notes are on the crystal's structure and ground state.", "r²SCAN can give a metal moments that are too large, or that the real one lacks, and can choose the wrong order."], "structure": {"cell": {"a": 11.071, "b": 3.572, "c": 5.566, "beta": 109.64}, "sites": [["Ni", "4i", 0.1144, 0, 0.6744], ["Ni", "4i", 0.2235, 0, 0.3319], ["Ni", "4i", 0.3277, 0, 0.0014], ["Ir", "4i", 0.4446, 0, 0.6798], ["Si", "2a", 0, 0, 0]], "relaxed_in": "r²SCAN", "starting_structure": "a calculated one from the Alexandria database"}, "values": {"mean_charges_e": {"Ni": 0.1, "Ir": -0.84, "Si": 1.1}, "mean_basin_volumes_Å3": {"Ni": 10.3, "Ir": 16.6, "Si": 9.0}}, "ground_state": {"method": "r²SCAN", "program": "our DFT code", "energy_above_hull_meV_per_atom": 65, "magnetic_order": "ferromagnetic"}, "run_times": {"this_property": ["Our DFT code, r²SCAN single point with Bader charges (9 atoms, 1,024 k-points, spin-polarised): 66 s on 16 vCPUs (AMD EPYC)."]}}